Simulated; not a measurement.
{"formula": "ZnS", "space_group": "P6_3mc", "property": "point defect", "of": {"defect": "Cl on S's site", "site": ["S", "2b", "1/3", "2/3", 0.1752]}, "method": {"name": "r²SCAN supercell at one k-point, searched from several starting structures in PBEsol, corrected for its size, and set against HSE06's band edges", "program": "VASP 6.6.1, with our DFT code for the band edges and the permittivity, and pydefect 0.10.1 for the correction", "known_error": "Twenty donors' levels were 0.15 eV from measured ones on average, but the seven deeper than 0.1 eV were 0.4 off and the worst 1.4; formation energies were 0.5 eV off for Schottky and Frenkel pairs, nearly all in halides, and a like calculation of neutral oxygen vacancies was 0.8 eV off."}, "notes": ["The remaining notes are on the crystal's structure and ground state.", "The gap in r²SCAN is typically 20 to 30% too narrow, by our tests."], "caution": "Some of these results are doubtful; see the notes after them.", "structure": {"cell": {"a": 3.811, "c": 31.137}, "sites": [["Zn", "2a", 0, 0, 0], ["Zn", "2a", 0, 0, 0.2002], ["Zn", "2b", "1/3", "2/3", 0.1001], ["Zn", "2b", "1/3", "2/3", 0.4001], ["Zn", "2b", "1/3", "2/3", 0.8001], ["S", "2a", 0, 0, 0.0749], ["S", "2a", 0, 0, 0.2751], ["S", "2b", "1/3", "2/3", 0.1752], ["S", "2b", "1/3", "2/3", 0.475], ["S", "2b", "1/3", "2/3", 0.8751]], "relaxed_in": "r²SCAN", "starting_structure": "a measured one from the Crystallography Open Database"}, "values": {"host_band_gap_eV": 3.38, "stable_charges": [1, -1], "further_charges_may_be_stable": true, "transition_levels": [{"charges": "+1/-1", "above_valence_band_eV": 3.32, "below_conduction_band_eV": 0.06}], "formation_energy_with_fermi_level_at_valence_band_top_eV": {"+1": -1.46, "-1": 5.18}, "formation_energy_with_fermi_level_in_mid_gap_eV": 0.23, "growth_for_these_energies": {"favours_the_defect": "most", "chemical_potentials_from_elements_at_0_K_eV": {"Cl": -2.07, "S": -1.96}, "in_equilibrium_with": ["elemental Zn", "solid ZnCl₂ from the Materials Project"]}}, "ground_state": {"method": "r²SCAN", "program": "our DFT code", "energy_above_hull_meV_per_atom": 0, "magnetic_order": "none"}, "notes_on_the_results": {"notes": ["Charges from +1 to −1 were calculated, in a supercell of 180 atoms whose images lie 11.4 Å apart. There, at one mean-value k-point, away from Γ, VASP relaxed 13 defect structures with PBEsol, and then, with r²SCAN, the best at each charge that the defect held. A relaxation stops, often at its first step in the second functional, once it is predicted to gain under 4 meV more in the first or 8 meV in the second, and that gain is counted. One that runs out of steps may have up to 50 meV left. The size correction (after Kumagai and Oba) uses a static permittivity of 8.5 to 8.6 by axis. Of three sites it is on the one that is lowest at a charge of +1, by 0.02 and 0.02 eV in PBEsol. Its other charges were started only there, and on another site its levels may differ. Of the five sites that S has, only three were calculated.", "Aligned by the mean electrostatic potential, HSE06's valence-band top lies 0.46 eV below r²SCAN's, and its conduction-band bottom 0.20 eV above r²SCAN's, whose gap is 2.72 eV with the supercell's settings. Unless it is said below, a deep level stays put while those edges move, so its depth changes by that edge's shift.", "The level (+1/−1) takes more than one electron at once, but there the charge 0 lies 0.02 eV higher by a hydrogen-like estimate, so near that a negative U isn't shown.", "At a charge of +1, it has 4 Zn at 2.57 Å, where S had 4 Zn at 2.33 Å. At a charge of −1, it has 3 Zn at 2.31 to 2.59 Å, where S had 4 Zn at 2.33 Å (of which 1 Zn is now 3.22 Å away), and lies 1.0 Å off the site, and one Zn atom has moved 1.2 Å off its site.", "At a charge of −1 the extra electrons spread widely from each of the search's usual starting structures that settled in PBEsol, whose conduction band lies too low. So four distorted starting structures were relaxed again at a k-point where that band lies 0.76 eV higher. The lowest structure that kept those electrons localised was relaxed in r²SCAN at the usual k-point, and kept them there too.", "Cl₂ is taken as no richer than at 1000 K and 1 bar, and all else is at 0 K. With the Fermi level less than 1.46 eV above the valence-band top its energy is below zero, so it would form until it had pushed the Fermi level back.", "The level (+1/−1) lies so near the conduction-band bottom that the charge −1 may not be stable. Only the nearest neighbours are listed, so longer bonds may be left out. HSE06 often makes so wide a gap too narrow, by a few tenths of an eV or, in the widest, by over 2 eV, so levels may lie further from one edge or both than is given, and one just inside the true gap may be missed. The edges' error also passes into the formation energies of charged states, and of those with a shallow or localised carrier.", "Another form of this crystal is 1 meV per atom lower, so this one may be unstable to a distortion that this supercell can't hold."]}, "run_times": {"this_property": ["Our DFT code, r²SCAN single point (20 atoms, 36 k-points): 9 s on 4 vCPUs (AMD EPYC).", "Our DFT code, HSE06 single point (20 atoms, 36 k-points): 36 s on 16 vCPUs (AMD EPYC).", "Our DFT code, r²SCAN single point with band energies (20 atoms, 64 k-points, bands at 4 k-points): 15 s on 4 vCPUs (AMD EPYC).", "Our DFT code, r²SCAN DFPT Γ-point phonons, permittivity and Born charges with their ground state (20 atoms, 49 k-points, further k-points of its own for the field's response): 92 s on 16 vCPUs (AMD EPYC).", "pydefect, finite-size charge corrections, 16 runs: 3 to 15 s each on 4 vCPUs, summing to 65 s.", "Its runs, timed or not, include those on the perfect crystal, and any on an element, but not those behind its hull of competing phases."]}}